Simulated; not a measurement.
{"film": "amorphous InGaZnO₄", "defect": "one added O", "series": "Added O atoms in amorphous InGaZnO₄, from site to site", "method": "Plane-wave PAW DFT in our DFT code, at the one k-point (¼, ¼, ¼) and at the film's own fixed lattice. r²SCAN found the structures, with the middle of a smooth cutoff at 330 eV in the searches and then at 540 eV. HSE06, DD-PBE0 and HISS are single points at those structures, at 510 eV. DD-PBE0 has 1/ε∞ = 0.276 of exact exchange, by the film's calculated ε∞, and HISS is a double range-separated hybrid. An even number of electrons was relaxed without spin, and then tested for a lower magnetic state in r²SCAN, but in the hybrids only at a peroxide's saddles with a narrow gap. \"HSE06, relaxed\" is no single point, but has each structure converged again in HSE06. At each charge DFT relaxed starting structures about the site. Where a first round of those gave a form of the wanted sort, with an even number of electrons, a learned potential proposed more. The lowest form of that sort was taken, which needn't be the lowest in the cell. Where hops were searched, it then settled, step by step, into any lower minimum that it reaches with its charge kept, either over less than 0.2 eV or, if that minimum is no hop away, by a way no higher than its lowest hop. The film wasn't annealed about it. At −2 the added O is an oxide ion like the rest, and is taken to be the one that is left over when all O are matched to the perfect film's sites by the least movement. At 0 two O are bonded, as a peroxide. The first starts lay within about 3.5 Å of the chosen O, and were followed wherever they relaxed to. The charge −1, which has one hole within 4.2 Å of the added O, was searched from their forms. A single hole counts as trapped if two atoms have at least 0.45 of its spin in r²SCAN, by Hirshfeld's moments. r²SCAN tends to spread a hole, and to distort the film too little about it. It may find none where a hybrid would, and the hybrids' single points may bind one too weakly. That, or a missed form, would make the correlation energy U too low. So a hole was also relaxed in HSE06 directly, with the metals pushed back from one O near the defect, and the spin set there. It began from r²SCAN's lowest minimum, or from the form with no hole, and r²SCAN's starts may include its result. In \"HSE06, relaxed\", levels and comparisons between sites take the lower of the two forms, unless that hole went over 4.2 Å away. Where it's over 0.1 eV the lower, those comparisons leave out the other methods' values that involve this charge, as a film's means always do. They leave out those values in every method where HSE06's hole didn't stay at the defect, and r²SCAN's lies over 0.2 eV above one that spread or went elsewhere. A formation energy has the Fermi level at the same method's conduction edge, counts O from ½O₂ at rest, and has Kumagai and Oba's correction for a charge's images. A level (q/q′) is the Fermi level at which those charges' lowest forms tie. Unless they say otherwise, levels are counted from the same method's conduction edge in the perfect cell, with its atoms at rest, so a positive one is in the band. The valence edge is that cell's highest filled level, and a level under it means that the holes would rather be in the band. Two charges' forms may lie at different places, and what is calculated from both then includes the energy of that move. The edges are from a 2×2×2 mesh through Γ. Electrons that spread over more than a quarter of the atoms are the band's, and give no value. Atoms' charges and spins, lengths and harmonic wavenumbers are r²SCAN's, the last with all but the defect's own atoms held. A free energy adds the ideal gases, those atoms' modes and an O₂'s spin states, less the chosen O's three modes for each O of the film that those atoms include or replace, and no other change in the film's vibrations or edges. To see whether the glass itself had relaxed, each of r²SCAN's forms was undone and relaxed, which can miss a gain. A form one hop away wasn't, and may include one. It's the end of a hop that was recorded, and others may end lower. In, Ga and Zn count as bonded to O, F or N within 2.65, 2.35 and 2.5 Å, and to Cl within 0.35 more. Two anions are bonded within 2.1 Å, or 2.3 with Cl. A metal's count of O leaves out an added O₂. Its bond to O is broken or made if it passes that length by 0.15 Å on both sides. Coordinates are in Å from the middle of the defect's anions, or from the O that has most of a lone hole, as are a form's distances to the chosen site and to other forms. The film's change leaves out any atom that is added or taken out, with its bonds.", "film's_making": "The film is modelled by 8 cubic, periodic and stoichiometric cells of 168 atoms, with no surface and no hydrogen of their own. A learned potential cooled each from a melt, at 10 K/ps from 1,900 to 700 K, at no pressure. r²SCAN relaxed the cells to zero pressure, though a cube keeps a shear stress of about 1 GPa, and aged them: it put a vacancy (neutral, and +2) or a proton at each O, or a hydride beside each metal atom, relaxed, undid that and relaxed again, and kept any form that was over 0.04 eV lower with no O–O or metal–metal bond. A wider search can still find lower ones. A sputtered or ALD film isn't made so, and its structure may differ.", "known_errors": "At 30 sites of ten such defects in three compositions, r²SCAN's search was repeated with up to twice the starts and other random shakes. Of their 55 forms, 51 kept their energy within 0.05 eV. The other four differed by 0.3 to 0.5 eV (20 to 35% of r²SCAN's mean gap), two each way, so a search can miss a lower form. In cells four times as large, relaxed again in r²SCAN at the lower cutoff and with no new search, 55 formation energies moved by 0.13 eV, and 39 levels by 0.12 (root mean squares; both about 9% of that gap). Those of charged added O, of two holes and of two trapped electrons moved by up to 0.5. At the same structures, 16 r²SCAN levels differed in VASP by 0.04 eV, and 47 formation energies by 0.08 (root mean squares; 3 and 6% of that gap). From each method's conduction edge, 27 two-electron levels of added O, and of N, F or Cl in an O's place, lay on average 0.60 eV higher in r²SCAN than in the RPA with G₀W₀'s edge, and 0.42 higher in HSE06 (20 and 14% of G₀W₀'s gap). DD-PBE0's and HISS's differed from the RPA's by 2 and 4% of it (root mean squares).", "lab_check": "No energy or level of this defect in an amorphous film was compared with a measurement, so those and their trends with composition are unchecked. We found no sound measured energy of a peroxide of In, Ga or Zn. In crystals, the enthalpies of making Li₂O₂, SrO₂ and BaO₂ from their metals' oxides and O₂ were compared with measured ones, at 298 K and with r²SCAN's harmonic modes. HSE06's were too high by 0.29 eV for each added O (a root mean square; 49% of their size), which misses our bar of 0.2 eV, DD-PBE0's by 49%, HISS's by 41% and r²SCAN's by 27%. HSE06's changes between metals were off by 17% of the measured changes, within our bar of 50%. HSE06's gap of amorphous InGaZnO₄ is 21% under measured ones, and DD-PBE0's and HISS's are 8 to 9% over.", "cell": {"atoms": "In24 Ga24 Zn24 O96", "side_Å": 12.92, "film's_density_g/cm³": 5.84}, "site": "cell 8, site 155, an O that was chosen at random, apart from its cell's others", "cell's_gap_eV": {"r²SCAN": 1.45, "HSE06": 2.57, "DD-PBE0": 3.51, "HISS": 3.45, "HSE06, relaxed": 2.63}, "calculated_static_permittivity_in_the_correction": 13.1, "charges": [{"charge": "0", "starting_structures": "48", "it_is": "a peroxide ion", "bonds": ["O–O at 1.477 Å"], "its_anions": [{"atom": "O", "its_metals_(and_how_many_O_each_has)": "Ga at 1.86 Å (5 O)", "Bader_charge_e": -0.7}, {"atom": "O", "its_metals_(and_how_many_O_each_has)": "Zn at 2.01 Å (5 O), In at 2.15 Å (6 O)", "Bader_charge_e": -0.71}], "from_the_chosen_site_Å": 3.6, "film's_change": {"furthest_move": "O by 0.73 Å", "move_over_0.5_Å": "1 O", "bonds_broken": "1 Ga–O"}, "atoms_within_3.5_Å_xyz": "O 0.27 -0.12 -0.68; O -0.27 0.12 0.68; Ga -0.51 1.14 -1.79; Zn -0.04 2.08 1.06; In -2.04 -0.99 1.18; O -0.72 2.63 -0.65; O -1.87 -2.08 -0.85; Ga 2.82 0.67 0.71; O 2.61 -1.19 0.87; Zn 1.11 -2.38 1.51; O 1.83 1.96 1.47; O -0.73 -2.25 1.99; In -0.11 -2.38 -2.06; O -0.26 -0.59 -3.24; O 1.07 -3.11 -0.34; O -2.32 0.93 -2.19; O 3.07 0.83 -1.18; Zn 2.68 -1.91 -0.96", "its_own_atoms'_wavenumbers_cm⁻¹": [899, 544, 499, 257, 238, 214], "highest_filled_Kohn–Sham_level,_where_it's_over_the_valence_edge_and_lies_at_the_defect,_from_the_conduction_edge_eV": {"r²SCAN": -1.17, "HSE06": -2.29, "DD-PBE0": -3.25, "HISS": -3.25, "HSE06, relaxed": -2.26}, "formation_energy_eV": {"r²SCAN": 0.65, "HSE06": 0.8, "DD-PBE0": 0.77, "HISS": 0.63, "HSE06, relaxed": 0.8}, "to_add_for_a_free_energy_eV": {"against": "0.2 bar of O₂"}}, {"charge": "−1", "starting_structures": "18, of which 5 spread the hole over many atoms and 8 trapped their charge on other atoms", "its_anions": [{"atom": "O", "its_metals_(and_how_many_O_each_has)": "Zn at 2.11 Å (5 O), In at 2.13 Å (6 O), In at 2.21 Å (6 O)", "Bader_charge_e": -0.94, "spin": 0.57}], "atoms_with_at_least_0.1_of_the_hole's_spin": [{"atom": "O", "its_metals_(and_how_many_O_each_has)": "Zn at 2.11 Å (5 O), In at 2.13 Å (6 O), In at 2.21 Å (6 O)", "Bader_charge_e": -0.94, "spin": 0.57, "is_the_defect's_own_atom": true}, {"atom": "O", "its_metals_(and_how_many_O_each_has)": "In at 2.11 Å (5 O), In at 2.15 Å (6 O), In at 2.23 Å (6 O)", "Bader_charge_e": -1.11, "spin": 0.31, "from_the_first_Å": 2.21, "is_the_defect's_own_atom": false}], "from_the_chosen_site_Å": 5.3, "film's_change": {"furthest_move": "O by 0.34 Å", "bonds_broken": "1 In–O"}, "atoms_within_3.5_Å_xyz": "O 0.00 0.00 0.00; Zn -1.29 1.62 0.39; In -1.17 -1.23 -1.29; In 2.01 -0.81 -0.39; O -0.61 -1.50 1.51; Ga 0.61 1.53 -2.02; O -0.36 1.49 2.21; O 0.71 -2.41 -1.01; O -0.01 2.68 -0.67; O -0.50 0.21 -2.73; O -2.48 0.91 -0.94; O 2.30 0.96 -1.53; O 2.54 0.76 1.23; Ga 1.47 1.87 2.15; In -0.53 -0.37 3.29; O 2.47 -2.05 1.31; In 0.65 -3.27 0.99", "formation_energy_eV": {"r²SCAN": 0.11, "HSE06": 0.3, "DD-PBE0": -0.12, "HISS": -0.19, "HSE06, relaxed": 0.27}, "of_which_the_images'_correction_in_r²SCAN_eV": 0.11, "the_hole_as_it_relaxed_in_HSE06_directly,_with_that_method's_lengths_and_spins": {"its_anions": [{"atom": "O", "its_metals_(and_how_many_O_each_has)": "Zn at 2.12 Å (5 O), In at 2.15 Å (6 O), In at 2.25 Å (6 O)", "spin": 0.68}], "atoms_with_at_least_0.1_of_the_hole's_spin": [{"atom": "O", "its_metals_(and_how_many_O_each_has)": "Zn at 2.12 Å (5 O), In at 2.15 Å (6 O), In at 2.25 Å (6 O)", "spin": 0.68, "is_the_defect's_own_atom": true}, {"atom": "O", "its_metals_(and_how_many_O_each_has)": "In at 2.07 Å (5 O), In at 2.11 Å (5 O), In at 2.31 Å (6 O)", "spin": 0.23, "from_the_first_Å": 2.28, "is_the_defect's_own_atom": false}], "from_the_chosen_site_Å": 5.37, "from_the_other_charges'_forms_Å": {"0": 6.4, "−2": 0.6}, "film's_change": {"furthest_move": "O by 1.22 Å", "move_over_0.5_Å": "5 O and 1 Zn", "bonds_broken": "3 In–O, 2 Ga–O and 1 Zn–O", "bonds_made": "2 In–O, 1 Ga–O and 2 Zn–O"}, "formation_energy_eV": {"HSE06, relaxed": 0.22}}}, {"charge": "−2", "starting_structures": "39", "it_is": "an oxide ion", "its_anions": [{"atom": "O", "its_metals_(and_how_many_O_each_has)": "Ga at 1.97 Å (5 O), Zn at 2.08 Å (5 O), In at 2.11 Å (6 O), In at 2.14 Å (6 O)", "Bader_charge_e": -1.29}], "from_the_chosen_site_Å": 4.94, "film's_change": {"furthest_move": "O by 1.24 Å", "move_over_0.5_Å": "6 O and 1 Zn", "bonds_broken": "3 In–O, 1 Ga–O and 1 Zn–O", "bonds_made": "2 In–O, 1 Ga–O and 2 Zn–O"}, "atoms_within_3.5_Å_xyz": "O 0.00 0.00 0.00; Ga 0.44 1.20 -1.50; Zn -1.37 1.38 0.75; In -1.27 -1.38 -0.95; In 1.90 -0.99 -0.01; O -0.23 2.61 -0.34; O -0.74 -0.03 -2.56; O 2.27 0.78 -1.19; O -2.57 0.62 -0.59; O 0.53 -2.62 -0.57; O -0.43 1.21 2.61; O -0.89 -1.80 2.12; O 2.44 0.53 1.60; Ga 1.39 1.63 2.57", "its_own_atoms'_wavenumbers_cm⁻¹": [524, 508, 432], "formation_energy_eV": {"r²SCAN": -1.23, "HSE06": -1.43, "DD-PBE0": -2.26, "HISS": -2.36, "HSE06, relaxed": -1.52}, "of_which_the_images'_correction_in_r²SCAN_eV": 0.33, "to_add_for_a_free_energy_eV": {"against": "0.2 bar of O₂"}}], "between_the_charges'_forms_in_r²SCAN_Å": {"0 and −1": 6.2, "0 and −2": 5.8, "−1 and −2": 0.5}, "levels_from_the_conduction_edge_eV": {"(0/−2)": {"r²SCAN": -0.94, "HSE06": -1.12, "DD-PBE0": -1.52, "HISS": -1.49, "HSE06, relaxed": -1.16}, "(0/−1)": {"r²SCAN": -0.55, "HSE06": -0.5, "DD-PBE0": -0.89, "HISS": -0.82, "HSE06, relaxed": -0.57}, "(−1/−2)": {"r²SCAN": -1.34, "HSE06": -1.74, "DD-PBE0": -2.14, "HISS": -2.17, "HSE06, relaxed": -1.74}}, "those_levels_over_the_valence_edge_eV": {"(0/−2)": {"r²SCAN": 0.5, "HSE06": 1.45, "DD-PBE0": 1.99, "HISS": 1.96, "HSE06, relaxed": 1.47}, "(0/−1)": {"r²SCAN": 0.9, "HSE06": 2.07, "DD-PBE0": 2.62, "HISS": 2.63, "HSE06, relaxed": 2.06}, "(−1/−2)": {"r²SCAN": 0.11, "HSE06": 0.83, "DD-PBE0": 1.37, "HISS": 1.29, "HSE06, relaxed": 0.89}}, "correlation_energy_U,_the_second_electron's_level_less_the_first's_eV": {"r²SCAN": -0.8, "HSE06": -1.24, "DD-PBE0": -1.25, "HISS": -1.35, "HSE06, relaxed": -1.17}, "stablest_of_these_charges_at_the_conduction_edge,_before_any_hop": {"r²SCAN": "−2", "HSE06": "−2", "DD-PBE0": "−2", "HISS": "−2", "HSE06, relaxed": "−2"}, "those_methods_agree_on_it": true, "notes": ["At charge −2, this is the form into which it settled while its hops were searched, 0.23 eV under the first search's lowest in r²SCAN.", "At charge −2, the film doesn't go back once the defect is undone, but in r²SCAN stays 0.21 eV over where it began.", "At charge −1, r²SCAN's search also reached a form that is 0.20 eV lower, but isn't counted, as it traps its charge on other atoms."], "note_on_the_runs": "A run of rough relaxations has up to four, with the time of all and the steps of the longest.", "run_times": ["rough r²SCAN relaxations of a search, in our DFT code, 50 runs (168 to 169 atoms): 81 to 2,193 s each on 4 vCPUs (AMD EPYC, Intel Xeon).", "relaxations with a learned potential, and not DFT, 2 runs (169 atoms): 6 to 9 s each on one shared H100.", "r²SCAN relaxation and single point, in our DFT code, 8 runs (168 to 169 atoms): 167 to 694 s each on 8 vCPUs (AMD EPYC, Intel Xeon).", "single points in HSE06, DD-PBE0, HISS, with the search for lower states, in our DFT code, 6 runs (169 atoms): 44 to 116 s each on one H100.", "HSE06 relaxation and single point, in our DFT code, 8 runs (169 atoms): 23 to 61 s each on one H100.", "r²SCAN force constants by finite differences, in our DFT code, 4 runs (168 to 169 atoms): 275 to 787 s each on 8 vCPUs (AMD EPYC, Intel Xeon).", "the molecule O₂ in each method, in our DFT code (2 atoms): 231 s on 8 vCPUs (AMD EPYC).", "rough r²SCAN relaxations of a search, in our DFT code (168 atoms): 45 s on 8 vCPUs (AMD EPYC).", "r²SCAN relaxation and single point, in our DFT code (168 atoms): 18 s on one H100.", "single points in HSE06, DD-PBE0, HISS, with the search for lower states, in our DFT code (168 atoms): 57 s on one H200.", "HSE06 relaxation and single point, in our DFT code (168 atoms): 29 s on one H200.", "single points in r²SCAN, HSE06, DD-PBE0, HISS, with the search for lower states, in our DFT code (168 atoms): 133 s on one H100.", "single points in HSE06, with the search for lower states, in our DFT code (168 atoms): 36 s on one H200."]}